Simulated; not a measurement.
{"title": "Infrared bands of the groups that end GaAs(100)-(2×2), ending in As–S pairs", "sort": "a face's ending", "surface": "GaAs(100)-(2×2), ending in As–S pairs", "series": [{"series": "faces that are ended with S", "what_changes": "the surface", "here": "GaAs(100)-(2×2), ending in As–S pairs"}], "method": {"structures": "The slab was cut from the bulk crystal, with 9 atomic layers and a back of As dimers with one H each, which fills its bands. The lowest 4 layers and their H are held. r²SCAN+rVV10 in our DFT code relaxed the slab. The periodic cell is 11.30 by 11.30 Å at 90°, with about 10 Å of vacuum along z. For this record each method relaxed all but the 36 held atoms again, in that same cell, by our quasi-Newton optimiser on VASP's forces, to 0.015 eV/Å unless a doubt says otherwise.", "dft": "Plane-wave PAW DFT in VASP 6.6.1, with a cutoff of 520 eV, a 2×2 mesh of k-points shifted from Γ by 0.5 and 0.5 of a step, Gaussian smearing of 0.01 eV, a dipole correction, and no spin unless a note says so. The slab's As has no semicore shells, but for some or all of the atoms that move. A value is r²SCAN+rVV10's unless it names another method.", "vibrations": "Each method's force constants are from central differences of its forces, at ±0.03 Å, or ±0.015 Å for an H on C, N, O, F or another H. Only the atoms whose positions are listed move: the top's ending groups, and usually the atoms that hold them. The others are held in place, and atoms that a translation of the slab relates share their constants.", "bands": "A band gathers nearby modes with one assignment, and gives their summed intensity and their mean wavenumber, weighted by the intensities of r²SCAN+rVV10's modes. Another method's modes, and those with every moving H replaced by D, are matched by overlap, and left out where that is poor. Modes under 300 cm⁻¹ aren't given, nor the slab's own, nor most that are dark because like groups move out of phase. A band's coupling is the kinetic energy that the held neighbours would have as free masses, as a share of its own. It's stated from 4%, where the band is less sure, and the band is left out from 8%, or from 30% for a ligand's own motion. Some that are given still lie among the slab's own phonons, and would mix with them.", "assignments": "Our code makes the assignments, by each bond's share of the potential energy and the bends' kinetic energies. Shares are rough for bends, and for bonds in a ring or a bridge, so a name with a share under half is unsure too. “On” lists a group's bonded neighbours, and a dash says nothing of a bond's order. A force constant is the Cartesian one between the bond's two atoms, along the bond, and not a valence one.", "intensities": "An intensity is the usual double-harmonic one, per mole of cells, for only the named directions of the field. The normal one is from the slope of the whole cell's dipole, so it includes the slab's screening, and is that for a field in the vacuum. That slope is found from the forces in fields of ±0.1 V/Å. The in-plane one sums both directions, from PBEsol's Born charges by perturbation theory, with no dipole correction. These are rough on so few k-points, and what their sum misses zero by is taken off the slab's own heavy atoms. "}, "known_errors": ["Against 31 measured bands of groups on semiconductors, r²SCAN+rVV10's wavenumbers (with anharmonicity for stretches of H, and otherwise harmonic) are a median 0.6% off, or 12 cm⁻¹, with 12 too high. 30 are within 6%, and the worst is 7% off. Of 23 differences of 20 cm⁻¹ or more between like bands, 23 have the right sign, and their median error is 30%. That passed our marks, which were a median of 2.5%, nine in ten within 6%, four signs in five, and differences to 50%.", "Intensities weren't checked on surfaces. In 21 measured bands of 8 small gases, r²SCAN+rVV10's are a median 18% off, and lie between 0.7 and 1.6 times the measured ones, which are themselves unsure by 10 to 20%.", "On 10 structures, letting one more shell of atoms move moved the bands above 1200 cm⁻¹ by a median of under 0.1% (at most 0.9%), and moved or split the lower ones by a median 0.7% (at most 7.4%). The former's intensities of over 10 km/mol changed by a median of under 1% (at most 87%).", "On 10 structures, a cutoff of 800 eV with finer grids (or on a metal a finer k-mesh and semicore shells) moved the bands above 1200 cm⁻¹ by a median 0.4% (at most 0.9%), and moved or split the lower ones by a median 0.2% (at most 2.1%). The former's intensities of over 10 km/mol changed by a median 3% (at most 25%).", "Wavenumbers are unscaled, and are for this one structure at rest, with its periodic images moving in phase. Overtones, Fermi resonances, line widths, temperature, other conformers and sites, and coupling to groups that are held are all left out."], "on_this_surface": {"moving_atoms": "Ga₈As₄S₄", "modes_given": "1 of 48", "bands": [{"assignment": "As–S stretch of S on As and two Ga", "at": "S65 S67 S69 S71", "modes": 1, "harmonic_per_cm": {"r²SCAN+rVV10": 301, "rev-vdW-DF2": 289, "PBEsol": 304}, "normal_intensity_km_per_mol": {"r²SCAN+rVV10": 0.9, "rev-vdW-DF2": 0.7, "PBEsol": 0.5}, "in_plane_intensity_km_per_mol": {"PBEsol": 2.5}, "bond_Å": {"r²SCAN+rVV10": 2.358, "rev-vdW-DF2": 2.373, "PBEsol": 2.343}, "force_constant_eV_per_Å2": 5.8, "lower_modes": "Nearly all of the intensity with this assignment is in modes under 300 cm⁻¹, which aren't given, if all three directions of the field are summed."}], "agreement": "rev-vdW-DF2's wavenumbers lie a mean 4.0% below r²SCAN+rVV10's. PBEsol's wavenumbers lie a mean 1.0% above r²SCAN+rVV10's.", "positions_Å": "Ga57 5.53 5.88 15.83; Ga58 8.24 8.59 15.81; Ga59 5.88 11.18 15.81; Ga60 8.59 13.89 15.83; Ga61 11.53 16.83 15.81; Ga62 2.94 8.24 15.83; Ga63 11.18 11.53 15.83; Ga64 2.59 2.94 15.81; S65 10.43 14.99 16.98; As66 2.03 6.42 17.33; S67 9.33 10.43 16.98; As68 12.09 13.34 17.33; S69 3.69 4.78 16.98; As70 6.44 7.69 17.33; S71 4.79 9.34 16.98; As72 7.68 12.07 17.33"}, "run_times": ["r²SCAN+rVV10 relaxation in VASP, after a rough warm-up in PBEsol (76 atoms): 1,375 s on 32 vCPUs (Intel Xeon).", "r²SCAN+rVV10 force constants and dipole derivatives by finite differences in VASP, after a rough warm-up in PBEsol, 2 runs (76 atoms): 9,401 to 13,354 s each on 32 vCPUs (AMD EPYC).", "r²SCAN+rVV10 forces in two fields along the normal in VASP, after a rough warm-up in PBEsol (76 atoms): 2,215 s on 32 vCPUs (AMD EPYC).", "rev-vdW-DF2 relaxation in VASP, after a rough warm-up in PBEsol (76 atoms): 2,232 s on 16 vCPUs (AMD EPYC).", "rev-vdW-DF2 force constants and dipole derivatives by finite differences in VASP, after a rough warm-up in PBEsol, 2 runs (76 atoms): 11,880 to 11,961 s each on 16 vCPUs (AMD EPYC).", "rev-vdW-DF2 forces in two fields along the normal in VASP, after a rough warm-up in PBEsol (76 atoms): 1,713 s on 16 vCPUs (AMD EPYC).", "PBEsol relaxation in VASP, after a rough warm-up in PBEsol (76 atoms): 1,324 s on 16 vCPUs (AMD EPYC).", "PBEsol force constants and dipole derivatives by finite differences in VASP, after a rough warm-up in PBEsol, 2 runs (76 atoms): 7,633 to 8,031 s each on 16 vCPUs (AMD EPYC).", "PBEsol Born charges by perturbation theory in VASP, after a rough warm-up in PBEsol (76 atoms): 8,639 s on 16 vCPUs (AMD EPYC).", "PBEsol forces in two fields along the normal in VASP, after a rough warm-up in PBEsol (76 atoms): 1,223 s on 16 vCPUs (AMD EPYC)."]}